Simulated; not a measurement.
{"formula": "SrGeI4", "space_group": "C2/m", "property": "one free layer's structure and bands, and the energy to peel it off the crystal", "method": {"name": "r²SCAN+rVV10, with HSE06 for the gap that is marked so", "program": "dft", "known_error": "In our tests its exfoliation energies lay within the wide scatter of measurements for three crystals and 35% under the one measurement for a fourth, the gaps of 11 monolayers were on average a fifth narrower than tunnelling spectra give on a substrate (which itself narrows them), and the ionisation energies of three dichalcogenides were within 0.15 eV of the usual values on a substrate, so that with the narrow gaps their affinities came out 0.4 to 0.6 eV too large, while wide-gap BN's ionisation energy was 1.5 eV too small. Those tests were all without HSE06."}, "notes": ["X lies along the layer's a, and Y along its b.", "The layer's other figures leave out spin–orbit coupling.", "The shortest contact between the crystal's layers is I–I.", "The layer was relaxed with about 14 Å of vacuum between its images, keeping its symmetry, and wasn't tested for distortions or unstable vibrations. Its cell is converged to about 0.3% by its stress, with any steps made between relaxations in fixed cells.", "The space group and the ground state are the bulk crystal's, as are the sizes of the errors in the later notes, though their warnings about the method hold for the layer too.", "The remaining notes are on the crystal's structure and ground state.", "The gap of a halide in r²SCAN+rVV10 is typically 25 to 35% too narrow, by our tests.", "With spin–orbit coupling a gap in r²SCAN+rVV10 is usually too narrow, so it needn't be nearer the real one than the gap without."], "caution": "Some of these results are doubtful; see the notes after them.", "structure": {"free_layer": {"layer_group_in_its_standard_setting": "p2/m11", "cell": {"a": 4.453, "b": 7.866, "gamma": 90.0}, "columns": ["element", "x", "y", "height_Å"], "atoms": [["Sr", 0.0, 0.0, 0.0], ["Ge", 0.5, 0.5, 0.0], ["I", 0.5, 0.1918, -1.816], ["I", 0.0, 0.6479, -1.727], ["I", 0.0, 0.3521, 1.727], ["I", 0.5, 0.8082, 1.816]], "relaxed_in": "r²SCAN+rVV10"}, "bulk_crystal": {"cell": {"a": 16.024, "b": 4.453, "c": 7.866, "beta": 120.06}, "sites": [["Sr", "2a", 0, 0, 0], ["Ge", "2d", 0, 0.5, 0.5], ["I", "4i", 0.1254, 0, 0.4802], ["I", "4i", 0.3707, 0, 0.0598]], "relaxed_in": "r²SCAN+rVV10", "starting_structure": "a calculated one from the Alexandria database"}}, "values": {"exfoliation_energy_meV_per_Å2": 10.8, "exfoliation_energy_meV_per_atom": 63, "exfoliation_energy_from_a_better_stacking_meV_per_Å2": 11.0, "layer_band_gap_eV": 2.8, "layer_gap_is_direct": false, "layer_least_direct_gap_eV": 3.05, "layer_valence_top_at": "a point 0.6 of the way from Γ to X", "layer_conduction_bottom_at": "Γ", "layer_band_gap_hse06_eV": 3.24, "layer_band_gap_with_spin_orbit_eV": 2.69, "layer_ionisation_energy_eV": 6.48, "layer_electron_affinity_eV": 3.68, "layer_magnetic_order": "none", "layer_thickness_between_outermost_nuclei_Å": 3.63, "layer_strain_when_freed_percent": 0.0, "layer_spacing_in_the_crystal_Å": 6.93, "shortest_contact_between_layers_Å": 4.14}, "ground_state": {"method": "r²SCAN+rVV10", "program": "dft", "energy_above_hull_meV_per_atom": 29, "magnetic_order": "none"}, "notes_on_the_results": {"notes": ["By an estimate from runs of rigid layers, the crystal would gain 0.2 meV/Å² by sliding its layers to another stacking.", "Where the edges lie is less sure than the gap, since other valleys may come close.", "In HSE06, by the DFT code, at the same positions and without spin–orbit coupling, the layer's gap is 3.24 eV, indirect by 0.28 eV. The crystal's gap in HSE06 is 2.97 eV.", "In the DFT code's r²SCAN+rVV10, the layer's gap is 2.69 eV with spin–orbit coupling and 2.80 eV without."]}, "run_times": {"this_property": ["r²SCAN+rVV10 single point, 11 runs (6 atoms): from 11 s to 20 s (both of those: 60 k-points) on 4 vCPUs (Intel Xeon), summing to 2.8 min.", "r²SCAN+rVV10 relaxation in a fixed cell, 3 runs (6 atoms, 15 k-points, cell with vacuum, 4 steps): 17 to 27 s each on 4 vCPUs (Intel Xeon), summing to 65 s.", "r²SCAN+rVV10 single point with band energies, 4 runs (6 atoms, 15 k-points, cell with vacuum): from 15 s (bands at 45 k-points) to 31 s (bands at 74 k-points) on 16 vCPUs (Intel Xeon), summing to 80 s.", "r²SCAN+rVV10 single point with band energies, 2 runs (6 atoms, 15 k-points, bands at 17 k-points, cell with vacuum): 29 to 31 s each on 4 vCPUs (Intel Xeon).", "HSE06 single point with band energies (6 atoms, 18 k-points, bands at 5 k-points): 32 s on 32 vCPUs (Intel Xeon).", "HSE06 single point with band energies (6 atoms, 45 k-points, bands at 5 k-points): 17 s on 16 vCPUs (Intel Xeon).", "r²SCAN+rVV10+SOC single point with band energies, 2 runs (6 atoms, 15 k-points, cell with vacuum): 9 s (with a search for the band edges over many further k-points) and 19 s (bands at 14 k-points) on 16 vCPUs (Intel Xeon).", "Together these used 70 vCPU-minutes."]}}